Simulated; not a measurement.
{"material": "amorphous Hf₈₄Nb₁₆ oxide", "nominal_atomic_percent": {"Hf": 27.27, "Nb": 5.19, "O": 67.53}, "how_its_cells_were_made": "The learned potential PET-MAD-S 1.6 cooled 6 melts of about 101 atoms (starting temperature 4000 to 4400 K) at 88 to 96 K/ps, with its pressure corrected to DFT's, to 45% of their starting temperature, and then to 300 K in a few ps. VASP, in r²SCAN+rVV10 without spin, then relaxed each glass's atoms and volume at 0 K. Springs kept the hot anions from pairing. So fast a quench leaves more disorder than a real glass has, and the composition may really crystallise or unmix.", "cell": "Number 2 of 6. One cell's values scatter about the glass's.", "atoms_in_the_cell": {"Hf": 28, "Nb": 4, "O": 66}, "structure": {"method": "A learned potential's quench, last relaxed in r²SCAN+rVV10 by our DFT code.", "cubic_cell_side_angstrom": 10.738, "positions_angstrom": {"Hf": [[2.14, 5.7, 5.18], [2.1, 2.26, 1.43], [9.05, 8.32, 10.31], [3.14, 2.12, 8.43], [7.21, 4.64, 0.69], [1.85, 7.74, 10.38], [7.47, 4.46, 3.92], [3.46, 9.57, 1.76], [10.38, 5.03, 2.97], [1.64, 8.93, 4.79], [6.43, 0.01, 9.49], [6.76, 9.64, 2.08], [5.21, 7.45, 4.08], [2.97, 1.97, 4.8], [4.95, 4.46, 6.27], [9.27, 0.39, 7.64], [1.01, 0.12, 9.67], [9.73, 2.18, 1.58], [10.61, 9.7, 2.13], [6.31, 3.03, 8.78], [5.31, 2.19, 1.66], [8.24, 5.65, 8.45], [3.19, 5.63, 1.88], [2.88, 5.39, 8.79], [8.97, 1.47, 4.54], [3.71, 9.7, 7.07], [9.07, 7.59, 4.19], [0.31, 7.94, 7.43]], "Nb": [[0.32, 3.27, 7.18], [6.69, 8.52, 7.02], [6.12, 1.09, 5.19], [5.49, 7.63, 10.02]], "O": [[7.84, 4.08, 9.6], [8.06, 2.66, 0.92], [5.57, 10.39, 6.25], [9.36, 3.16, 3.43], [10.35, 9.19, 4.12], [1.28, 6.53, 8.61], [7.08, 0.4, 3.5], [10.27, 6.96, 2.71], [3.64, 0.89, 1.61], [0.08, 1.58, 8.47], [8.7, 9.21, 1.61], [10.07, 1.9, 6.13], [4.97, 9.29, 3.21], [9.77, 4.48, 7.73], [6.74, 4.54, 7.39], [0.42, 0.7, 0.9], [7.11, 8.95, 10.42], [2.29, 8.43, 6.71], [2.23, 1.86, 10.17], [5.2, 9.32, 8.59], [7.59, 1.48, 8.66], [0.76, 4.32, 5.65], [7.19, 7.95, 3.43], [1.08, 8.97, 8.94], [0.1, 8.33, 0.54], [4.88, 6.2, 2.63], [7.67, 9.78, 8.04], [6.05, 5.55, 4.93], [2.65, 0.17, 8.21], [7.33, 2.72, 4.94], [6.61, 7.11, 8.35], [4.99, 1.34, 8.96], [8.06, 7.85, 6.02], [0.37, 3.61, 1.46], [5.66, 5.96, 0.02], [2.47, 9.71, 0.03], [2.46, 5.55, 0.0], [9.67, 10.24, 9.56], [3.75, 7.34, 9.34], [8.41, 5.16, 2.18], [3.59, 3.54, 1.67], [9.38, 7.42, 8.45], [2.88, 10.57, 5.34], [10.42, 9.74, 6.78], [3.46, 5.75, 6.77], [7.93, 0.47, 5.93], [5.09, 2.35, 6.35], [5.69, 3.22, 10.71], [3.5, 4.04, 4.85], [6.26, 3.77, 2.48], [2.18, 2.24, 6.61], [0.54, 7.14, 5.48], [1.69, 5.3, 3.2], [1.7, 3.79, 8.48], [8.29, 6.38, 10.44], [9.7, 0.64, 2.9], [1.8, 9.68, 2.9], [3.03, 7.44, 4.33], [6.23, 0.47, 0.81], [5.09, 8.69, 0.81], [4.35, 3.89, 8.34], [1.67, 1.97, 3.4], [2.73, 7.59, 1.49], [9.08, 5.58, 4.59], [4.81, 1.62, 3.85], [5.09, 8.03, 6.09]]}}, "density": {"method": "The volume that VASP's r²SCAN+rVV10 gave after the learned potential's quench.", "known_error": "It was 4% from the measured density (root mean square) in 45 oxide glasses and dense films.", "g_per_cm3": 8.62}, "thermal_conductivity": {"method": "Calculated by the harmonic theory of Allen and Feldman, in r²SCAN+rVV10 without spin, by our plane-wave PAW DFT code. That relaxed the cell's atoms again at its volume, to 0.003 eV/Å, and found its force constants by perturbation theory, at 500 eV and Γ. They were interpolated to 4×4×4 wavevectors, with the long-ranged forces of the Born charges. A mode's diffusivity sums its couplings to the others by the heat flux, and we gave that sum's delta function a Gaussian's standard deviation of 1.1 meV, which is four spacings of the lower half of the modes. The modes have Bose–Einstein statistics, and the structure is frozen at every temperature. Anharmonicity, the long free paths of sound waves, any electrons' heat and a film's interfaces are left out.", "known_error": "It usually reads low, and it failed its check on films. For about 55 bulk oxide glasses at room temperature, it gave a median 0.8 of the measured value, and 0.65 to 1.1 for eight in ten. About a quarter of those were measured as diffusivities, which we multiplied by our own heat capacities. For 19 oxide and nitride films the median was 0.8 too, but that range was 0.5 to 1.6, and it predicted the changes between one laboratory's films no better than assuming none. In–Zn and In–Ga–Zn oxides read 0.45 to 0.75, and no oxide of Hf or Zr could be checked. Other temperatures are nearly unchecked, and the cold values can be much lower still, as Si₃N₄'s was at 100 K.", "cautions": ["Some of these results are doubtful; see the notes after them."], "at_300_k_w_per_m_k": 0.84, "along_x_y_and_z_at_300_k_w_per_m_k": [0.822, 0.863, 0.836], "by_temperature_w_per_m_k": {"100 K": 0.415, "150 K": 0.57, "200 K": 0.688, "250 K": 0.776, "300 K": 0.84, "400 K": 0.922, "500 K": 0.968, "600 K": 0.996}, "notes_on_the_results": {"cautions": ["In this cell, some interpolated modes away from Γ are imaginary, and are left out."]}}, "dielectric_response": {"method": "Perturbation theory in r²SCAN+rVV10 by our DFT code, on a shifted 2×2×2 mesh, with the ions' part from the harmonic modes at Γ. One soft mode can dominate that part in a cell.", "known_error": "These weren't themselves checked against measurements. In 356 oxide cells both constants were a median 2% above those of a method in VASP, whose static constant erred by about 25% against measured oxides. That one was 1.6 to 1.8 times too high for five of nine films with much La or Zr, and only 0.4 to 0.6 of the four highest measured constants, those of Nb₂O₅, SrTa₂O₆, LaLuO₃ and a bismuth borate.", "electronic_dielectric_constant": 4.43, "static_dielectric_constant": 20.7, "mean_born_charges_e": {"Hf": 5.1, "Nb": 6.05, "O": -2.53}}, "run_times": ["r²SCAN+rVV10 relaxation, perturbation theory with a field and Allen–Feldman sums in our DFT code (98 atoms): 761 s on 16 vCPUs (AMD EPYC)."]}